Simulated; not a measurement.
{"material": "amorphous SiO₂/largely crystalline HfO₂ with an oxide layer of 50% Dy and 50% Lu", "family": "dipole layers between amorphous silica and largely crystalline hafnia", "design": {"dopant": "Lu", "codopant": "Dy", "share": 50}, "added_cations_1e14_per_cm2": {"Dy": 3.63, "Lu": 3.63}, "method": "Learned potentials made this structure. NEP89 quenched the two films, and PET-MAD relaxed them, and then, with every mass set to 25 u, melted the middle of the stack at 5000 K, held it at 3200 K for 4.5 ps, cooled it to 1400 K in 9 ps and then to 100 K, and relaxed it. r²SCAN in our DFT code at 500 eV (PAW, Γ point, dipole correction) then relaxed it for up to 12 steps, towards 0.12 eV/Å. Atoms tagged 0 stayed where the potentials put them, and those tagged 2 moved as one body. The undoped stacks' and crystalline oxides' values were calculated beforehand in our DFT code, with the same PAW files. A threshold shift is the vacuum step of a blank, which is the same stack with a layer of HfO₂, less this stack's. The learned potential is poor for open 4f shells, so it melted Y in place of Dy, and only the DFT relaxation tells the two apart. There Dy is trivalent, with its 4f electrons held in the core, so their levels are left out of the gap.", "check_against_measurements": "This method missed its check: for six elements, differences between mean shifts were 0.32 V off, where 0.25 was allowed and predicting no change gives 0.44. That supports a large change's direction, and not its size. The other quantities are unchecked. Measured with Dy alone, in other stacks: about −0.25 V from a 1 nm cap, of which an unknown share reached the interface (Van Elshocht et al., Journal of Vacuum Science and Technology B 27, 209, 2009). No measured shift was compared for Lu.", "limits": "There is no silicon channel, gate metal or fixed charge, and the layer was put at the interface by hand. The potentials have no explicit long-range electrostatics. PET-MAD's energies favour large dipoles more than r²SCAN's do, so it probably exaggerates differences between layers. The slab's free faces can set its gap. The melt's height is fixed by an assumed volume for each oxide, which the added thickness mostly repeats.", "note": "This is one small glass. Its step scatters from glass to glass by 0.6 to 1.2 V, depending on the layer, so only the mean of many is a prediction. A state's shares are as our DFT code divides it among the atoms, and another division would give other shares.", "caution": "Some of these results are doubtful; see the notes after them.", "zero_of_the_shifts": "The blank only adds HfO₂ to HfO₂, which should shift nothing, yet its vacuum step lies 0.26 ± 0.05 V from that of the stack with no layer, for an unknown cause. So the zero of these shifts is unsure by about that much, and those from the blank were mostly more negative than the measured ones.", "threshold_shift_of_all_cells_V": {"mean": -0.386, "standard_error": 0.072, "cells": 128, "mean_from_the_stack_with_no_layer": -0.121}, "r2SCAN": {"vacuum_step_hafnia_less_silica_eV": -1.013, "slab_gap_eV": 4.255, "highest_filled_state_shares": {"O": 0.95, "Si": 0.0, "Hf": 0.05, "Dy": 0.0, "Lu": 0.0}, "lowest_empty_state_shares": {"O": 0.54, "Si": 0.04, "Hf": 0.2, "Dy": 0.15, "Lu": 0.06}, "threshold_shift_V": -0.448, "largest_force_left_eV_per_angstrom": 0.081, "dopants": {"Dy": {"effective_coordination_number": 5.09, "oxygen_bond_angstrom": 2.253, "share_of_its_oxygens_on_Si": 0.5, "share_of_its_oxygens_on_Hf": 0.56}, "Lu": {"effective_coordination_number": 5.33, "oxygen_bond_angstrom": 2.224, "share_of_its_oxygens_on_Si": 0.5, "share_of_its_oxygens_on_Hf": 0.44}}, "Si_O_Si_bridges": 39, "oxygens_on_one_Si": 18, "O_O_bonds": 0}, "structure_from_the_learned_potentials": {"cell_angstrom": [10.5, 10.5, 29.0], "elements": "O Si O O O O O O O O O O O Si Si Si O O Si Si O O O O Si Si O Si Si O Si O Si O O O O Si O Si Si O O O Si O O O O O Si O O O O O O O Si O Si O Si O O Si Si Si Si O O O Hf O O Hf Hf O O O O O O O O O O O O Hf O O O Hf O Hf O O O O O O Hf O Hf O O Hf Hf Hf O O Hf O O O Hf Hf O O O O Hf O Hf Hf O Hf O Hf O Hf O O Hf Hf O O O Hf O O O Hf O Dy O O Dy O O Lu Dy O Dy Lu O O O Lu O Lu O O", "tags": "01100111000100001100110111110001100100111000001010010110000111100011001111121122222111212221111211212221112211212222112211212122112221122211121211111111111111111111", "positions_angstrom": [[9.02, 7.674, 6.032], [8.729, 8.78, 11.973], [1.85, 9.761, 10.055], [6.569, 7.898, 8.642], [5.704, 0.952, 7.684], [6.928, 4.922, 14.835], [3.692, 5.731, 12.097], [2.501, 1.729, 9.775], [7.184, 9.766, 6.094], [5.627, 4.313, 5.466], [6.888, 3.154, 7.35], [0.201, 2.305, 11.097], [9.786, 10.264, 5.992], [10.114, 6.482, 6.37], [3.222, 9.884, 6.312], [6.782, 3.162, 5.722], [0.803, 3.935, 15.361], [1.684, 9.612, 12.803], [4.653, 4.762, 6.732], [9.652, 3.538, 6.006], [5.504, 6.1, 10.275], [5.947, 4.54, 18.063], [3.261, 10.345, 7.864], [5.823, 2.759, 9.721], [5.276, 5.612, 11.809], [1.06, 9.215, 11.341], [3.68, 8.75, 14.794], [6.483, 5.975, 18.592], [9.175, 4.836, 8.628], [6.327, 1.685, 5.232], [5.993, 0.391, 6.16], [6.816, 10.125, 10.049], [3.384, 7.203, 15.161], [0.166, 2.249, 5.865], [3.303, 5.57, 6.307], [2.017, 4.123, 11.026], [5.41, 5.811, 7.697], [2.508, 6.942, 6.724], [4.816, 9.975, 12.061], [6.551, 2.872, 11.165], [7.644, 8.901, 9.328], [2.224, 7.022, 8.317], [3.272, 8.268, 6.232], [9.987, 6.098, 7.962], [8.67, 9.215, 6.522], [1.891, 0.118, 5.691], [8.293, 8.052, 10.566], [4.352, 3.371, 7.568], [8.132, 3.147, 11.083], [10.084, 5.055, 5.56], [0.534, 0.724, 6.394], [9.93, 4.602, 10.055], [1.067, 7.062, 6.012], [6.352, 1.497, 11.943], [6.159, 6.498, 12.838], [8.748, 9.251, 8.144], [8.274, 3.358, 5.15], [9.363, 3.619, 7.59], [5.638, 2.512, 8.157], [2.538, 2.132, 12.485], [6.288, 10.392, 11.614], [5.78, 4.054, 11.984], [9.681, 3.573, 11.33], [4.597, 10.316, 5.592], [0.81, 0.624, 8.024], [6.348, 6.304, 8.897], [1.832, 2.509, 11.05], [6.229, 6.335, 14.463], [2.168, 0.381, 8.914], [7.698, 5.417, 8.892], [7.481, 9.69, 12.496], [1.14, 7.579, 11.441], [8.951, 7.295, 19.517], [9.329, 8.663, 18.086], [7.459, 8.658, 20.181], [2.105, 0.745, 23.417], [2.507, 0.276, 19.66], [2.243, 1.354, 17.896], [3.854, 7.143, 23.848], [3.854, 9.95, 23.789], [7.352, 9.952, 23.797], [7.356, 1.894, 23.847], [3.854, 4.701, 23.794], [10.006, 9.694, 11.45], [7.301, 3.127, 20.183], [2.0, 4.135, 17.746], [9.094, 4.748, 21.841], [2.075, 9.317, 18.28], [9.103, 7.469, 22.033], [9.103, 0.747, 23.419], [5.603, 9.996, 21.835], [4.58, 1.031, 19.606], [7.599, 5.711, 19.798], [5.837, 9.906, 19.581], [10.439, 8.519, 20.248], [2.104, 5.995, 23.421], [8.879, 3.176, 17.854], [2.241, 6.41, 19.205], [9.093, 9.996, 21.835], [9.605, 6.286, 15.705], [7.352, 4.703, 23.802], [5.603, 4.747, 21.84], [5.605, 0.746, 23.421], [7.534, 0.533, 19.057], [5.603, 2.846, 19.195], [3.85, 9.041, 20.174], [3.854, 1.891, 23.847], [0.355, 3.332, 22.321], [2.136, 2.705, 16.298], [2.128, 4.527, 19.715], [2.102, 4.743, 21.839], [5.009, 0.963, 14.791], [3.856, 8.581, 22.318], [2.105, 2.217, 22.029], [5.604, 7.468, 22.036], [2.102, 9.992, 21.834], [3.544, 7.776, 18.584], [9.035, 4.107, 19.537], [0.352, 9.951, 23.787], [0.355, 7.143, 23.847], [9.918, 0.633, 17.623], [0.599, 0.692, 20.022], [0.355, 8.58, 22.317], [1.729, 0.911, 15.36], [7.354, 3.337, 22.324], [9.461, 10.24, 19.634], [7.356, 7.145, 23.849], [3.855, 3.332, 22.321], [0.389, 3.576, 20.196], [8.089, 1.443, 17.097], [0.356, 1.892, 23.846], [9.103, 5.998, 23.424], [5.606, 2.219, 22.035], [10.053, 5.761, 18.743], [8.596, 8.065, 16.266], [5.605, 5.996, 23.425], [9.104, 2.22, 22.033], [0.353, 4.702, 23.792], [5.09, 9.238, 17.833], [1.01, 10.295, 16.838], [3.844, 3.558, 20.07], [2.104, 7.466, 22.031], [0.125, 8.817, 15.723], [7.354, 8.586, 22.321], [6.839, 7.687, 15.134], [2.21, 6.162, 10.243], [9.201, 7.841, 13.18], [4.666, 6.238, 14.966], [2.367, 4.318, 13.408], [3.571, 3.406, 15.117], [6.058, 2.019, 17.337], [3.41, 0.306, 13.439], [5.65, 9.641, 15.735], [2.078, 6.464, 14.442], [0.942, 5.868, 16.905], [0.647, 7.98, 13.834], [9.913, 4.21, 12.806], [7.757, 9.992, 16.219], [2.907, 7.111, 16.718], [9.089, 4.282, 14.815], [7.506, 6.937, 17.696], [5.778, 2.898, 15.384], [5.187, 6.794, 19.042], [7.952, 2.465, 15.356]]}, "structure_after_r2SCAN": {"cell_angstrom": [10.5, 10.5, 29.0], "elements": "O Si O O O O O O O O O O O Si Si Si O O Si Si O O O O Si Si O Si Si O Si O Si O O O O Si O Si Si O O O Si O O O O O Si O O O O O O O Si O Si O Si O O Si Si Si Si O O O Hf O O Hf Hf O O O O O O O O O O O O Hf O O O Hf O Hf O O O O O O Hf O Hf O O Hf Hf Hf O O Hf O O O Hf Hf O O O O Hf O Hf Hf O Hf O Hf O Hf O O Hf Hf O O O Hf O O O Hf O Dy O O Dy O O Lu Dy O Dy Lu O O O Lu O Lu O O", "tags": "01100111000100001100110111110001100100111000001010010110000111100011001111121122222111212221111211212221112211212222112211212122112221122211121211111111111111111111", "positions_angstrom": [[9.02, 7.674, 6.032], [8.733, 8.777, 12.01], [1.825, 9.783, 10.058], [6.569, 7.898, 8.642], [5.704, 0.952, 7.684], [7.329, 4.674, 14.564], [3.828, 5.798, 12.049], [2.564, 1.748, 9.677], [7.184, 9.766, 6.094], [5.627, 4.313, 5.466], [6.888, 3.154, 7.35], [0.255, 2.295, 10.991], [9.786, 10.264, 5.992], [10.114, 6.482, 6.37], [3.222, 9.884, 6.312], [6.782, 3.162, 5.722], [1.284, 3.729, 15.025], [1.78, 9.34, 12.731], [4.653, 4.762, 6.732], [9.652, 3.538, 6.006], [5.476, 6.029, 10.21], [6.55, 4.347, 17.72], [3.261, 10.345, 7.864], [5.849, 2.725, 9.719], [5.387, 5.572, 11.747], [1.043, 9.143, 11.303], [4.164, 8.496, 14.334], [7.103, 5.777, 18.213], [9.175, 4.836, 8.628], [6.327, 1.685, 5.232], [5.993, 0.391, 6.16], [6.967, 10.174, 10.012], [3.802, 7.001, 14.779], [0.166, 2.249, 5.865], [3.303, 5.57, 6.307], [2.163, 4.077, 10.965], [5.41, 5.811, 7.697], [2.508, 6.942, 6.724], [4.837, 9.935, 11.716], [6.599, 2.84, 11.14], [7.683, 8.876, 9.331], [2.224, 7.022, 8.317], [3.272, 8.268, 6.232], [9.987, 6.098, 7.962], [8.67, 9.215, 6.522], [1.891, 0.118, 5.691], [8.3, 8.036, 10.598], [4.352, 3.371, 7.568], [8.165, 3.169, 11.063], [10.084, 5.055, 5.56], [0.534, 0.724, 6.394], [9.969, 4.596, 10.02], [1.067, 7.062, 6.012], [6.451, 1.472, 11.948], [6.489, 6.358, 12.622], [8.748, 9.251, 8.144], [8.274, 3.358, 5.15], [9.363, 3.619, 7.59], [5.638, 2.512, 8.157], [2.612, 1.989, 12.347], [6.337, 10.383, 11.523], [5.732, 3.966, 11.966], [9.74, 3.558, 11.275], [4.597, 10.316, 5.592], [0.81, 0.624, 8.024], [6.348, 6.304, 8.897], [1.886, 2.473, 10.97], [6.603, 6.073, 14.238], [2.168, 0.381, 8.914], [7.698, 5.417, 8.892], [7.425, 9.63, 12.52], [1.055, 7.482, 11.266], [9.586, 7.1, 19.058], [9.901, 8.511, 17.63], [8.106, 8.486, 19.701], [2.751, 0.523, 22.924], [3.1, 0.074, 19.237], [2.792, 1.174, 17.537], [4.5, 6.922, 23.356], [4.5, 9.729, 23.297], [7.999, 9.731, 23.304], [8.002, 1.672, 23.355], [4.5, 4.48, 23.302], [10.009, 9.675, 11.47], [7.99, 2.894, 19.677], [2.599, 3.976, 17.297], [9.74, 4.526, 21.348], [2.675, 9.125, 17.869], [9.749, 7.248, 21.541], [9.749, 0.526, 22.927], [6.249, 9.774, 21.343], [5.183, 0.805, 19.151], [8.248, 5.505, 19.389], [6.425, 9.681, 19.103], [11.069, 8.316, 19.756], [2.75, 5.774, 22.929], [9.45, 3.128, 17.159], [2.884, 6.189, 18.803], [9.739, 9.775, 21.342], [10.154, 6.151, 15.25], [7.998, 4.482, 23.31], [6.249, 4.526, 21.347], [6.251, 0.524, 22.928], [8.064, 0.371, 18.59], [6.231, 2.61, 18.76], [4.472, 8.839, 19.725], [4.5, 1.67, 23.354], [1.001, 3.11, 21.829], [2.602, 2.466, 15.971], [2.764, 4.305, 19.256], [2.748, 4.522, 21.346], [5.284, 0.699, 14.418], [4.502, 8.36, 21.826], [2.751, 1.995, 21.537], [6.25, 7.247, 21.543], [2.748, 9.77, 21.341], [4.145, 7.579, 18.164], [9.656, 3.901, 18.977], [0.998, 9.73, 23.294], [1.001, 6.922, 23.354], [10.426, 0.506, 17.195], [1.167, 0.461, 19.564], [1.001, 8.359, 21.824], [2.179, 0.658, 15.04], [8.0, 3.115, 21.831], [10.008, 10.043, 19.191], [8.002, 6.924, 23.357], [4.501, 3.111, 21.828], [0.991, 3.367, 19.683], [8.58, 1.21, 16.613], [1.002, 1.671, 23.353], [9.749, 5.776, 22.932], [6.253, 1.998, 21.542], [10.67, 5.571, 18.276], [9.055, 7.898, 15.825], [6.251, 5.775, 22.932], [9.75, 1.999, 21.54], [0.999, 4.48, 23.3], [5.65, 9.036, 17.358], [1.474, 10.022, 16.491], [4.471, 3.328, 19.604], [2.75, 7.244, 21.539], [0.611, 8.614, 15.352], [8.0, 8.364, 21.828], [7.167, 7.402, 14.952], [2.339, 6.136, 10.211], [9.224, 7.895, 13.26], [5.013, 5.92, 14.645], [2.777, 4.135, 13.246], [4.025, 3.148, 14.789], [6.581, 1.843, 16.871], [3.506, 0.092, 13.252], [6.105, 9.423, 15.249], [2.431, 6.241, 14.235], [1.522, 5.706, 16.492], [0.766, 7.476, 13.572], [10.048, 4.198, 12.711], [8.226, 9.806, 15.784], [3.399, 7.0, 16.349], [9.484, 4.02, 14.778], [8.146, 6.704, 17.302], [6.196, 2.566, 14.866], [5.835, 6.657, 18.627], [8.364, 2.134, 14.85]]}, "notes_on_the_results": {"known_limit": "Where our DFT code holds a lanthanide's 4f shell in the core, it uses pslibrary's PAW files with an added f projector. That projector was set by agreement with VASP, so a repeat in VASP isn't wholly independent. "}, "run_times": ["melt and quench of 2 cells with the learned potential PET-MAD, 64 runs (164 atoms): 3,044 to 5,144 s each on 4 vCPUs (AMD EPYC).", "r²SCAN relaxation in our DFT code, 128 runs (164 atoms): 127 to 1,263 s each on 16 vCPUs (AMD EPYC, Intel Xeon).", "HSE06 single point in our DFT code, 4 runs (164 atoms): 567 to 900 s each on 16 vCPUs (AMD EPYC)."]}